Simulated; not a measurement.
{"formula": "Au2RhIn", "space_group": "I-4m2", "property": "band gap", "method": {"name": "HSE06, without phonons or spin–orbit coupling", "program": "dft", "known_error": "In our tests HSE06 closed several narrow gaps, of up to 0.3 eV, and an optical one of 0.75 eV. A zero can also be false where the real crystal has a lower symmetry."}, "caution": "The crystal's structure or ground state is in some doubt; see the notes after the results.", "structure": {"cell": {"a": 4.184, "c": 7.793}, "sites": [["Au", "2a", 0, 0, 0], ["Au", "2c", 0, 0.5, 0.25], ["Rh", "2b", 0, 0, 0.5], ["In", "2d", 0, 0.5, 0.75]], "relaxed_in": "r²SCAN", "starting_structure": "a calculated one from the Alexandria database"}, "values": {"band_gap_eV": 0.0, "band_gap_with_spin_orbit_eV": null}, "ground_state": {"method": "r²SCAN", "program": "dft", "energy_above_hull_meV_per_atom": 75, "band_gap_eV": 0.0, "band_gap_with_spin_orbit_eV": 0.0, "magnetic_order": "none"}, "notes_on_the_results": {"notes": ["HSE06 with spin–orbit coupling wasn't run, since so plain a metal would have no gap with it either.", "The remaining notes are on the crystal's structure and ground state.", "Another structure of this formula, one from Alexandria in space group P4/mmm, lies 58 meV per atom below the crystal."]}, "run_times": {"this_property": ["HSE06 single point with band energies (4 atoms, 245 k-points, bands at 7 k-points): 12 s on 16 vCPUs (AMD EPYC)."]}}